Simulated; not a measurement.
{"material": "amorphous In₁₄Ga₈Te₇₃Se₅", "nominal_atomic_percent": {"Ga": 8.0, "In": 14.0, "Se": 5.0, "Te": 73.0}, "how_its_cells_were_made": "A learned potential (a NEP) cooled 6 melts of about 100 atoms (starting temperature 1200 K) at 0.7 K/ps, under 0.3 GPa, and another, PET-MAD, annealed them. VASP, in r²SCAN+rVV10 without spin, then relaxed each glass's atoms and volume at 0 K. The melts were cooled under a load, which was chosen to bring six trial glasses near their measured densities. So fast a quench leaves more disorder than a real glass has, and the composition may really crystallise or unmix.", "cell": "Number 2 of 6. One cell's values scatter about the glass's.", "atoms_in_the_cell": {"Ga": 8, "In": 14, "Se": 5, "Te": 73}, "structure": {"method": "A learned potential's quench, last relaxed in r²SCAN+rVV10 by our DFT code.", "cubic_cell_side_angstrom": 15.158, "positions_angstrom": {"Ga": [[6.7, 3.78, 9.5], [1.86, 3.94, 5.7], [13.29, 3.5, 10.83], [5.8, 7.17, 9.64], [3.82, 10.72, 2.31], [3.99, 14.58, 1.72], [13.44, 12.12, 8.03], [4.55, 6.45, 2.53]], "In": [[0.71, 10.88, 5.31], [0.57, 9.73, 9.13], [13.29, 1.0, 8.41], [6.3, 10.75, 10.03], [1.56, 2.97, 9.54], [13.03, 8.99, 6.39], [11.89, 13.54, 11.93], [3.43, 9.4, 12.02], [4.97, 12.92, 13.2], [10.83, 1.74, 1.83], [6.88, 13.83, 4.2], [1.32, 0.14, 13.67], [0.75, 7.23, 3.0], [5.89, 2.64, 5.76]], "Se": [[0.55, 8.68, 6.68], [0.72, 4.58, 7.67], [14.7, 1.5, 10.64], [3.94, 11.74, 10.93], [13.29, 11.61, 5.63]], "Te": [[4.84, 2.87, 13.39], [5.9, 13.1, 7.94], [7.53, 12.97, 11.82], [3.7, 6.4, 0.08], [7.06, 2.56, 11.77], [1.21, 10.15, 2.64], [2.32, 12.75, 6.52], [10.72, 0.99, 5.88], [10.83, 10.9, 11.66], [9.38, 8.36, 14.19], [8.84, 10.12, 8.85], [8.07, 6.0, 8.81], [8.26, 13.39, 6.56], [6.74, 1.38, 3.37], [6.14, 8.43, 11.95], [1.83, 4.41, 12.07], [11.38, 13.63, 15.06], [2.29, 7.83, 10.06], [7.7, 1.99, 7.81], [4.48, 4.99, 9.01], [6.27, 14.07, 0.49], [10.36, 0.86, 11.7], [2.94, 6.27, 4.68], [4.15, 12.91, 3.81], [0.81, 12.58, 8.87], [7.38, 9.44, 6.58], [12.9, 9.8, 9.26], [10.39, 6.66, 10.22], [13.56, 4.69, 0.26], [12.22, 8.29, 14.42], [11.78, 3.4, 8.69], [12.87, 5.52, 6.55], [11.79, 9.99, 1.83], [9.88, 10.59, 4.13], [7.27, 8.92, 1.36], [12.94, 0.74, 0.18], [6.08, 5.31, 14.4], [3.35, 1.04, 8.74], [9.16, 11.11, 13.88], [14.75, 13.38, 12.09], [10.04, 5.33, 12.55], [10.69, 7.33, 6.58], [1.14, 2.84, 14.53], [11.13, 4.11, 3.31], [0.09, 6.89, 0.15], [13.24, 2.11, 4.61], [11.28, 6.17, 0.99], [9.24, 3.39, 5.49], [3.25, 1.65, 5.96], [6.81, 5.15, 2.63], [0.28, 3.76, 3.58], [13.32, 7.17, 4.09], [14.43, 10.67, 12.82], [9.02, 8.0, 3.34], [4.96, 9.0, 7.91], [5.3, 8.9, 3.5], [8.28, 12.22, 2.32], [1.68, 13.75, 0.81], [14.59, 5.66, 11.33], [14.82, 0.38, 6.18], [10.4, 14.64, 3.56], [6.55, 14.9, 10.01], [6.56, 5.36, 5.42], [11.7, 13.86, 8.89], [8.45, 0.26, 14.02], [3.87, 1.86, 2.58], [13.34, 12.12, 1.33], [0.9, 1.33, 2.17], [1.7, 10.18, 14.08], [11.68, 3.05, 12.96], [8.74, 2.6, 0.22], [4.73, 10.56, 15.02], [3.62, 0.13, 12.13]]}}, "density": {"method": "The volume that VASP's r²SCAN+rVV10 gave after the learned potential's quench.", "known_error": "It was about 4% under the measured density in 32 chalcogenide glasses and films.", "g_per_cm3": 5.66}, "thermal_conductivity": {"method": "Calculated by the harmonic theory of Allen and Feldman, in r²SCAN+rVV10 without spin, by our plane-wave PAW DFT code. That relaxed the cell's atoms again at its volume, to 0.003 eV/Å, and found its force constants by perturbation theory, at 420 eV and Γ. They were interpolated to 4×4×4 wavevectors. The long-ranged forces of the Born charges are left out in this cell, where the filled and empty levels at that k-point, which may be a defect's, lie within 0.5 eV, and the levels there are smeared by 0.05 eV. A mode's diffusivity sums its couplings to the others by the heat flux, and we gave that sum's delta function a Gaussian's standard deviation of 0.28 meV, which is four spacings of the lower half of the modes. The modes have Bose–Einstein statistics, and the structure is frozen at every temperature. Anharmonicity, the long free paths of sound waves, any electrons' heat and a film's interfaces are left out.", "known_error": "It usually reads low, and it failed its check on changes. For about 35 chalcogenide glasses and films at room temperature, it gave a median of about 0.75 of the measured value, and 0.6 to 1.15 for eight in ten. Most bulk selenides read about 0.7, as did Ge₂Sb₂Te₅, the best-measured film, while one laboratory's films and two Te-rich glasses mostly read high. It followed the changes among bulk Ge–Ga–Se glasses, but among like tellurides it did worse than assuming none. Other temperatures are unchecked, and many such glasses soften or crystallise below 600 K.", "cautions": ["Some of these results are doubtful; see the notes after them."], "at_300_k_w_per_m_k": 0.135, "along_x_y_and_z_at_300_k_w_per_m_k": [0.129, 0.141, 0.135], "by_temperature_w_per_m_k": {"100 K": 0.128, "150 K": 0.132, "200 K": 0.134, "250 K": 0.134, "300 K": 0.135, "400 K": 0.135, "500 K": 0.135, "600 K": 0.136}, "notes_on_the_results": {"cautions": ["In this cell, some interpolated modes away from Γ are imaginary, and are left out."]}}, "run_times": ["r²SCAN+rVV10 relaxation, perturbation theory and Allen–Feldman sums in our DFT code (100 atoms): 4,706 s on 16 vCPUs (AMD EPYC)."]}